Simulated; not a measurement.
{"formula": "SrSbSe2F", "space_group": "P4/nmm", "property": "band gap", "method": {"name": "HSE06, without phonons or spin–orbit coupling, but for the values that name the coupling", "program": "dft"}, "notes": ["HSE06's band edges were sought on its k-mesh, at points where the ground state's bands lie at or near their edges, and where its own levels pointed to a narrower gap. So a place that symmetry doesn't fix is usually taken from those bands, and is only rough.", "The change that spin–orbit coupling makes to the gap is from HSE06 made self-consistent with it.", "In our tests on 16 gaps under 4 eV, HSE06 with the coupling was 0.2 eV narrower than measured on average, and it can be 1 eV narrower in an ionic crystal.", "Coordinates of k are in the reciprocal axes of the conventional cell.", "The remaining notes are on the crystal's structure and ground state.", "The ground state's two gaps alone don't show whether spin–orbit coupling has inverted the bands."], "caution": "Some of these results are doubtful; see the notes after them.", "values": {"band_gap_eV": 0.14, "gap_type": "direct", "valence_top_at": "near k = (0.48, 0, 0)", "conduction_bottom_at": "near k = (0.48, 0, 0)", "least_direct_gap_eV": 0.14, "band_gap_with_spin_orbit_eV": 0.0}, "structure": {"origin_choice": 2, "cell": {"a": 4.082, "c": 14.318}, "sites": [["Sr", "2c", 0.25, 0.25, 0.099], ["Sb", "2c", 0.25, 0.25, 0.633], ["Se", "2c", 0.25, 0.25, 0.3895], ["Se", "2c", 0.25, 0.25, 0.8094], ["F", "2a", 0.75, 0.25, 0]], "relaxed_in": "r²SCAN+rVV10", "starting_structure": "a calculated one from the Materials Project"}, "ground_state": {"method": "r²SCAN+rVV10", "program": "dft", "energy_above_hull_meV_per_atom": 0, "band_gap_eV": 0.0, "band_gap_with_spin_orbit_eV": 0.05, "magnetic_order": "none"}, "notes_on_the_results": {"notes": ["With the coupling, any gap is under 0.05 eV.", "The remaining notes are on the crystal's structure and ground state.", "The ground state's bands, in r²SCAN+rVV10, touch or overlap only slightly, and that functional can close a real gap."], "on_the_method": {"known_error": "In our tests on 27 semiconductors to which it gave under 1 eV, HSE06 missed the measured gap by 0.2 eV on average."}}, "run_times": {"this_property": ["HSE06 single point with band energies, 8 runs (10 atoms): from 56 s (50 k-points, bands at 8 k-points) to 4.1 min (98 k-points, bands at 12 k-points) on 16 vCPUs, summing to 16 min.", "HSE06+SOC single point with band energies (10 atoms, 50 k-points, bands at 2 k-points): 3.5 min on 32 vCPUs (Intel Xeon).", "Together these used 6.2 vCPU-hours."]}}